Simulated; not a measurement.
{"formula": "Ba2SiO4", "space_group": "Pnma", "property": "electronic permittivity and Born charges", "method": {"name": "HSE06 perturbation theory, with the ions held, on the structure from r²SCAN", "program": "dft", "known_error": "In our tests of HSE06 on 19 crystals without moments, the electronic permittivity was typically 2% from the measured one, and at worst 35% too low."}, "notes": ["The indices and the reflectance, at normal incidence, hold well below the gap and above the vibrations, and the polarisability is by Clausius and Mossotti's relation. A single permittivity is a mean over directions, and the single index and the reflectance follow from the mean electronic permittivity. The principal indices are listed lowest first, and the birefringence is their spread.", "Tensors have x along a and y in the plane of a and b, and a Born tensor is that of the atom at its site's listed position, with a row for each direction of the field. An element's sites are numbered in the structure's order.", "The structure's stability wasn't tested in HSE06.", "The remaining notes are on the crystal's structure and ground state.", "The gap in r²SCAN is typically 20 to 30% too narrow, by our tests."], "values": {"electronic_permittivity": 3.22, "refractive_index": 1.79, "principal_refractive_indices": [1.783, 1.784, 1.813], "birefringence": 0.029, "reflectance_below_the_gap": 0.081, "electronic_polarisability_Å3_per_formula_unit": 11.4, "electronic_permittivity_tensor": [[3.29, 0, 0], [0, 3.18, 0], [0, 0, 3.18]], "born_charges_e": [{"site": "Ba1", "mean": 2.73, "tensor": [[2.83, 0, -0.05], [0, 2.56, 0], [-0.08, 0, 2.79]]}, {"site": "Ba2", "mean": 2.75, "tensor": [[2.96, 0, -0.02], [0, 2.71, 0], [0.02, 0, 2.57]]}, {"site": "Si", "mean": 2.87, "tensor": [[2.95, 0, 0.01], [0, 2.97, 0], [0.01, 0, 2.7]]}, {"site": "O1", "mean": -2.11, "tensor": [[-1.97, 0, -0.2], [0, -1.88, 0], [-0.18, 0, -2.48]]}, {"site": "O2", "mean": -2.05, "tensor": [[-2.81, 0, 0.04], [0, -1.65, 0], [0.03, 0, -1.7]]}, {"site": "O3", "mean": -2.09, "tensor": [[-1.98, -0.19, 0.13], [-0.21, -2.35, 0.34], [0.12, 0.35, -1.94]]}]}, "measured": ["Measured: refractive index 1.81 (at 589 nm, least principal value).", "Measured: refractive index 1.83 (at 589 nm, greatest principal value)."], "structure": {"cell": {"a": 7.521, "b": 5.802, "c": 10.257}, "sites": [["Ba", "4c", 0.0086, 0.25, 0.1943], ["Ba", "4c", 0.3389, 0.25, 0.9155], ["Si", "4c", 0.272, 0.25, 0.5794], ["O", "4c", 0.194, 0.25, 0.4291], ["O", "4c", 0.4886, 0.25, 0.584], ["O", "8d", 0.1929, 0.0189, 0.6499]], "relaxed_in": "r²SCAN", "starting_structure": "a calculated one from the Materials Project"}, "ground_state": {"method": "r²SCAN", "program": "dft", "energy_above_hull_meV_per_atom": 0, "magnetic_order": "none"}, "run_times": {"this_property": ["HSE06 single point (28 atoms, 8 k-points): 74 s on 16 vCPUs (AMD EPYC).", "HSE06 DFPT permittivity and Born charges with their ground state (28 atoms, 8 k-points): 8.0 min on 16 vCPUs (Intel Xeon).", "Together these used 2.4 vCPU-hours."]}}